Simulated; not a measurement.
{"material": "anatase TiO₂ with 2 N for O and 1 O vacancy in 16 formula units, in the lowest arrangement found, stress-free", "wanted": "its permittivity, soft modes and gap, as a capacitor's dielectric", "series": ["anatase TiO₂ with n times 2 N for O and 1 O vacancy, in the lowest arrangement found, stress-free: the share changes"], "method": "Plane-wave PAW DFT in VASP 6.6.1 (a patched build, r10), at 0 K and without spin, in a neutral periodic cell, Ti₁₆O₂₉N₂. It has a cutoff of 600 eV, mostly the GW potentials, a correction for Pulay stress, and 4 k-points, moved a quarter of a step off Γ. The learned potential PET-MAD relaxed all 181 distinct arrangements of the added and missing atoms. It then searched for distortions from 222 shaken starts, and PBEsol relaxed its lowest minimum. The arrangements had two searches, of which the second and longer favoured symmetric ones, and replaced the first only if PBEsol put it 3 meV per formula unit lower. Each functional relaxed the atoms and the lattice itself, and went on downhill wherever a vibration at Γ was unstable, alone or with a strain, whose stiffness was taken from the learned potential. So only distortions with this cell's period were tried. Force constants are by central differences: along all 138 directions in PBEsol, and along the soft and polar ones (23 in r²SCAN+rVV10 and 27 in the LDA) in the others, with PBEsol's between the rest. Optical permittivities and Born charges are by perturbation theory, which VASP doesn't have for meta-GGAs. So each permittivity that is labelled r²SCAN+rVV10 has that functional's structure and forces, but PBEsol's optical part and Born charges on that structure. For fields of 1 MV/cm, the atoms are relaxed at fixed strain under the field's forces on their zero-field Born charges, with the symmetry that the field leaves. Gaps are on a finer mesh through Γ. A hybrid's is for the r²SCAN+rVV10 structure, as PBEsol's gap there plus the hybrid's change from it on a coarse mesh. The dielectric-dependent hybrid is PBE0 with its share of exact exchange set to 1 over PBEsol's mean optical permittivity there.", "definitions": "Permittivities are relative and at fixed strain, for one domain with classical ions at 0 K, and have no part from moving walls, hopping defects or carriers. a, b and c are the conventional axes of the ideal anatase structure, as this cell deforms them. Where it shears them, values along a, b and c are along the three perpendicular directions that lie nearest to them. A mean is a third of the trace. A numerical range is for every force constant being 0.1 eV/Å² stiffer or softer, and a permittivity is given as over a value where a direction that carries a dipole is too flat to resolve. The permittivity between two fields is the change in electric displacement over the change in field, each applied to the relaxed cell. An axis's soft mode is the lowest transverse vibration that gives at least a tenth of the ions' permittivity along it, or else the one that gives most. Where several give about a tenth, a slight change in the forces can change which that is. A negative frequency is an imaginary one. A polar distortion is one that allows a polarisation which the ions on their ideal sites wouldn't, and may be only a dopant's off-centring. Shifts are from the nearest ideal sites, less the anions' mean shift. Their polarisation has no part from the electrons, and includes that of the atoms that move around a dopant or vacancy, which isn't ferroelectricity. Space groups hold within 0.012 Å, and coordinations are Hoppe's effective ones. A cell's framework is the bonds of the cations on Ti's sites, up to 1.3 times each one's mean length. The cell counts as its phase while it keeps most of the ideal framework's bonds, gains few others, and keeps roughly its shape, so it may be tilted, distorted, or rebuilt around a dopant.", "known_errors": ["Against measurements, where the first method is judged by marks that were set beforehand. In these checks alone, a cell with any polar distortion counts as having a 1/ε of 0, since none of the measured crystals is ferroelectric.", "1/ε of rutile, anatase, SnO₂ and GeO₂ at room temperature, in r²SCAN+rVV10, PBEsol and the LDA: 7 values are off by a mean 27%, 31% and 21%, or with signs −23%, −31% and −19% (mark 20%). That misses.", "1/ε of rutile, titanates and BaZrO₃ under 50 K, in r²SCAN+rVV10, PBEsol and the LDA: 6 values are off by a mean 32%, 49% and 31%, or with signs −27%, −49% and −2.7% (mark 20%). That misses.", "1/ε between undoped oxides or their axes, in r²SCAN+rVV10, PBEsol and the LDA: 20 changes are off by 23%, 24% and 26% of their mean size (mark 50%); the sign is right in 20, 20 and 20 of 20 (mark 80%). That passes. Scored again afterwards, with each polar cell's own permittivity: 20 changes are off by 24%, 26% and 26% of their mean size; the sign is right in 20, 19 and 20 of 20.", "1/ε with doping or alloying, in rutile, perovskites and MgO, where Al in rutile has only a sign, in r²SCAN+rVV10, PBEsol and the LDA: 7 changes are off by 132%, 122% and 136% of their mean size (mark 50%); the sign is right in 8, 5 and 7 of 10 (mark 80%). That misses. Scored again afterwards, with each polar cell's own permittivity: 7 changes are off by 62%, 72% and 63% of their mean size; the sign is right in 8, 6 and 7 of 10.", "SrTiO₃'s permittivity between ±1 MV/cm at room temperature, from a fit that is probably extrapolated, and which of two directions in rutile a field lowers more, in r²SCAN+rVV10, PBEsol and the LDA: 1 value is off by 39%, 54% and 17%, or with signs 39%, 54% and 17% (mark 30%); the sign is right in 1, 1 and 1 of 1 (mark 100%). That misses.", "Undoped oxides' soft modes at room temperature, in r²SCAN+rVV10, PBEsol and the LDA: 11 values are off by a mean 17%, 27% and 15%, or with signs −14%, −27% and −9% (mark 15%). That misses.", "Undoped oxides' lattice constants at room temperature, in r²SCAN+rVV10, PBEsol and the LDA: 12 values are off by a mean 0.2%, 0.3% and 1.2%, or with signs −0.2%, −0.3% and −1.2% (mark 0.5%). That passes.", "Undoped oxides' optical permittivity, which for the first method is PBEsol's on its structure, in r²SCAN+rVV10, PBEsol and the LDA: 7 values are off by a mean 15%, 16% and 15%, or with signs 15%, 16% and 15% (mark 10%). That misses.", "Undoped oxides' gaps, mostly optical ones, in HSE06, the dielectric-dependent hybrid, r²SCAN+rVV10, PBEsol and the LDA: 18 values are off by a mean 8%, 6%, 29%, 42% and 40%, or with signs −2.6%, 3.0%, −29%, −42% and −40% (mark 10%); 11 changes are off by 38%, 20%, 38%, 48% and 43% of their mean size (mark 50%); the sign is right in 10, 11, 10, 9 and 10 of 11 (mark 80%). That passes.", "A ferroelectric cell's permittivity is that of one frozen domain. So a dopant or strain that makes it more polar can lower it here, and yet raise it at room temperature, by bringing the Curie point nearer. No such permittivity has a check against measurements.", "A finer k-mesh moved a soft mode's force constant by up to 0.1 eV/Å² in rutile, anatase and SrTiO₃, which is about 3% of a permittivity of 100, and 30% of one of 1,000. Equivalent axes can differ by as much. Four cases were repeated whole on finer meshes, which moved their gaps by under 1%.", "In the first 63 repeats in Quantum ESPRESSO, with other potentials, PBEsol's 1/ε differed by a median 3%. Soft crystals differed more: KTaO₃'s permittivity was about 330 here and 2,500 there, and BaO's 109 and 75.", "A doped cell is one arrangement, and not an average over them. So the arrangement, and the cell's shape, can decide the sign of a change, and of a trend with the share.", "The learned potential slightly favours polar forms. Of the first 135 cells that were searched again from another seed, two ended lower, by 1 and 4 meV per formula unit. "], "static_permittivity_along_a_b_c": {"r²SCAN+rVV10": [50.8, 43.9, 25.8], "PBEsol": [58.5, 46.5, 27.3], "LDA": [45.1, 40.9, 25.6]}, "mean_static_permittivity": {"r²SCAN+rVV10": 40.2, "PBEsol": 44.1, "LDA": 37.2}, "optical_permittivity_along_a_b_c": {"PBEsol on the r²SCAN+rVV10 structure": [6.71, 6.66, 6.35], "PBEsol": [6.64, 6.64, 6.34], "LDA": [6.79, 6.7, 6.36]}, "along a (the most polarisable axis in PBEsol)": {"static_permittivity's_numerical_range": {"r²SCAN+rVV10": [49.8, 52.0], "PBEsol": [57.1, 60.4], "LDA": [44.3, 46.0]}, "permittivity_between_fields_of_±1_MV_per_cm": {"r²SCAN+rVV10": 50.2, "PBEsol": 57.7, "LDA": 45.0}, "polarisation_gained_in_each_field_uC_per_cm2": {"r²SCAN+rVV10": [4.37, 4.35], "PBEsol": [5.01, 5.02], "LDA": [3.89, 3.89]}, "energy_stored_in_each_field_J_per_cm3": {"r²SCAN+rVV10": [2.18, 2.18], "PBEsol": [2.49, 2.5], "LDA": [1.94, 1.95]}}, "soft_mode_along_a_b_c_per_cm": {"r²SCAN+rVV10": [251, 258, 330], "PBEsol": [234, 248, 310], "LDA": [255, 257, 337]}, "its_share_of_the_ions'_permittivity": {"r²SCAN+rVV10": [0.5, 0.17, 0.43], "PBEsol": [0.48, 0.1, 0.11], "LDA": [0.42, 0.36, 0.43]}, "the_cell's_lowest_and_highest_optical_vibration_per_cm": {"PBEsol": [58, 994]}, "gap_eV": {"r²SCAN+rVV10": 2.2, "PBEsol": 1.87, "LDA": 1.79, "HSE06": 3.18, "dielectric-dependent hybrid": 3.1}, "dielectric-dependent_hybrid's_share_of_exact_exchange": 0.152, "space_group": {"r²SCAN+rVV10": "Pm, whose arrangement is itself polar", "PBEsol": "Pm, whose arrangement is itself polar", "LDA": "Pm, whose arrangement is itself polar"}, "a_b_c_A": {"r²SCAN+rVV10": [3.79, 3.755, 9.69], "PBEsol": [3.796, 3.748, 9.712], "LDA": [3.751, 3.725, 9.604]}, "angles_deg": {"r²SCAN+rVV10": [90.0, 90.1, 90.0], "PBEsol": [90.0, 90.3, 90.0], "LDA": [90.0, 90.1, 90.0]}, "volume_per_formula_unit_A3": {"r²SCAN+rVV10": 34.47, "PBEsol": 34.54, "LDA": 33.55}, "mean_polar_shift_of_Ti_along_a_b_c_A": {"r²SCAN+rVV10": [0.02, 0.0, -0.02], "PBEsol": [0.024, 0.0, -0.021], "LDA": [0.018, 0.0, -0.02]}, "polarisation_of_the_ions'_shifts_by_formal_charges_uC_per_cm2": {"r²SCAN+rVV10": 5.2, "PBEsol": 5.8, "LDA": 5.1}, "saddles_that_it_left": {"PBEsol": ["P2/m, with a vibration of 47i per cm, for a gain of 0.55 meV per formula unit"]}, "what_explains_them_in_r²SCAN+rVV10": {"by_element": {"Ti": {"mean_bond_A": 1.937, "shortest_bond_A": 1.802, "coordination": 5.7, "largest_shift_A": 0.27, "mean_PBEsol_born_charge_along_a_b_c_e": [5.98, 6.29, 5.63]}, "O": {"largest_shift_A": 0.61, "mean_PBEsol_born_charge_along_a_b_c_e": [-2.94, -3.41, -2.88]}, "N": {"largest_shift_A": 0.23, "mean_PBEsol_born_charge_along_a_b_c_e": [-5.27, -0.9, -3.23]}}, "framework's_bonds": {"ideal": 93, "lost": 1, "new": 0}, "cations_on_the_sites_beside_each_anion_vacancy": ["Ti Ti Ti"], "valence_edge": {"over_the_mean_potential_at_the_oxygen_cores_eV": 122.76, "elements'_shares": {"O": 0.51, "N": 0.38, "Ti": 0.11}}, "conduction_edge": {"over_the_mean_potential_at_the_oxygen_cores_eV": 124.95, "elements'_shares": {"Ti": 0.97}}}, "changes": {"from": "anatase TiO₂, stress-free", "1000 over the mean static permittivity": {"r²SCAN+rVV10": 3.9, "PBEsol": 3.4, "LDA": 4.5, "methods_agree_on_the_sign": "yes"}, "the permittivity between fields of ±1 MV/cm along the most polarisable axis": {"r²SCAN+rVV10": -7.1, "PBEsol": -4.9, "LDA": -8.1, "methods_agree_on_the_sign": "yes"}, "the gap, in eV": {"r²SCAN+rVV10": -0.35, "PBEsol": -0.27, "LDA": -0.32, "HSE06": -0.51, "dielectric-dependent hybrid": -0.4, "methods_agree_on_the_sign": "yes"}}, "r²SCAN+rVV10_structure": {"cell_A": [[7.579, 0.0, -0.009], [0.0, 7.51, 0.0], [-0.011, 0.0, 9.69]], "fractional_positions": {"Ti": "0.9772 0.0000 0.0061; 0.2505 0.2563 0.4922; 0.9998 0.2512 0.2513; 0.2401 0.0000 0.7247; 0.0028 0.5000 0.9988; 0.2505 0.7437 0.4922; 0.9998 0.7488 0.2513; 0.2501 0.5000 0.7481; 0.5200 0.0000 0.0080; 0.7504 0.2486 0.4998; 0.5019 0.2516 0.2517; 0.7842 0.0000 0.7535; 0.4993 0.5000 0.9990; 0.7504 0.7514 0.4998; 0.5019 0.7484 0.2517; 0.7492 0.5000 0.7503", "O": "0.0013 0.0000 0.2143; 0.2488 0.2546 0.6962; 0.0002 0.2575 0.4552; 0.4361 0.0000 0.8320; 0.2468 0.0000 0.5291; 0.0187 0.2490 0.0454; 0.2507 0.2587 0.2913; 0.9901 0.5000 0.2040; 0.2488 0.7454 0.6962; 0.0002 0.7425 0.4552; 0.2503 0.5000 0.9518; 0.2573 0.5000 0.5361; 0.0187 0.7510 0.0454; 0.2507 0.7413 0.2913; 0.9990 0.5000 0.7925; 0.4970 0.0000 0.2122; 0.7444 0.2474 0.7070; 0.5025 0.2478 0.4558; 0.7632 0.0000 0.5417; 0.4859 0.2505 0.0465; 0.7505 0.2474 0.2929; 0.5093 0.5000 0.2067; 0.7444 0.7526 0.7070; 0.5025 0.7522 0.4558; 0.7506 0.5000 0.9577; 0.7498 0.5000 0.5458; 0.4859 0.7495 0.0465; 0.7505 0.7526 0.2929; 0.5000 0.5000 0.7941", "N": "0.0194 0.0000 0.8098; 0.7485 0.0000 0.9548"}}, "run_times": ["a search with the learned potential PET-MAD (47 atoms): 626 s on 16 vCPUs (AMD EPYC).", "a search with the learned potential PET-MAD (47 atoms): 392 s on 32 vCPUs (Intel Xeon).", "PBEsol relaxation in VASP, 3 runs (47 atoms): 279 to 825 s each on 32 vCPUs (AMD EPYC).", "PBEsol forces on displaced atoms in VASP, 11 runs (47 atoms): 1,153 to 5,239 s each on 32 vCPUs (AMD EPYC, Intel Xeon).", "r²SCAN+rVV10 relaxation in VASP, 2 runs (47 atoms): 1,185 to 1,812 s each on 32 vCPUs (AMD EPYC).", "PBEsol permittivity and Born charges by perturbation theory in VASP, 2 runs (47 atoms): 1,868 to 3,094 s each on 32 vCPUs (AMD EPYC).", "r²SCAN+rVV10 forces on displaced atoms in VASP, 4 runs (47 atoms): 769 to 1,720 s each on 32 vCPUs (AMD EPYC, Intel Xeon).", "LDA relaxation in VASP (47 atoms): 691 s on 32 vCPUs (AMD EPYC).", "LDA forces on displaced atoms in VASP, 4 runs (47 atoms): 161 to 2,324 s each on 32 vCPUs (AMD EPYC, Intel Xeon).", "r²SCAN+rVV10 relaxation under constant forces in VASP, 2 runs (47 atoms): 1,513 to 1,666 s each on 32 vCPUs (AMD EPYC, Intel Xeon).", "r²SCAN+rVV10 levels on a fine mesh in VASP (47 atoms): 1,446 s on 32 vCPUs (AMD EPYC).", "PBEsol relaxation under constant forces in VASP, 2 runs (47 atoms): 360 to 397 s each on 32 vCPUs (AMD EPYC).", "PBEsol levels on a fine mesh in VASP, 2 runs (47 atoms): 693 to 1,003 s each on 32 vCPUs (AMD EPYC, Intel Xeon).", "LDA permittivity and Born charges by perturbation theory in VASP (47 atoms): 1,423 s on 32 vCPUs (AMD EPYC).", "LDA relaxation under constant forces in VASP, 2 runs (47 atoms): 316 to 412 s each on 32 vCPUs (Intel Xeon).", "LDA levels on a fine mesh in VASP (47 atoms): 865 s on 32 vCPUs (AMD EPYC).", "HSE06 single point in VASP (47 atoms): 1,284 s on 32 vCPUs (Intel Xeon).", "dielectric-dependent hybrid single point in VASP (47 atoms): 1,532 s on 32 vCPUs (AMD EPYC)."]}